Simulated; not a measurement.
{"material": "amorphous Al₃₃Ge₂₈Si₂₆La₁₃ oxide", "family": "silicate glasses and oxynitrides", "design": {"base": "Al", "second": "La", "second_percent": 13, "third": "Si", "third_percent": 26, "fourth": "Ge", "fourth_percent": 28, "nitrogen": 0}, "nominal_atomic_percent": {"Al": 11.91, "Ge": 10.11, "La": 4.69, "O": 63.9, "Si": 9.39}, "method": "One cell of this glass, which learned potentials quenched from the melt and DFT then relaxed. One cell's values scatter about the glass's. Springs kept the hot anions from pairing. So fast a quench leaves more disorder than a real glass has, and the composition may really crystallise or unmix. VASP then calculated the cells in r²SCAN+rVV10 at one k-point, without spin. A cell counts as relaxed if no force is over 0.15 eV/Å. A learned potential proposes how the ions follow a strain or a field, and directions in which it slides are pinned. That can leave one cell's modulus a fifth too high. The moduli are Voigt's averages, an upper bound. Neighbours are counted within 1.32 times the cation's usual distance to its three nearest anions, and their means are over the cations. The mean bond length averages each kind of bond's median. The formation energy is from the elements' crystals and molecules, whose runs had their own cutoff and k-meshes, with no correction. The electrons' responses are plain r²SCAN's. The spectrum is of independent electrons on a finer mesh, with the empty bands raised by HSE06's shift. Tauc's line is fitted where α is 30,000 to 200,000 per cm, and no gap is given where it ends well below the cells' lowest transitions. The index is at 633 nm, from ε∞ in a finite field, with that spectrum's dispersion.", "check_against_measurements": {"summary": "Against measurements on dense films and bulk glasses of oxides and oxynitrides, this method's mean error, and its root-mean-square error in a change, were: density 1% low and 5% (45 cases); Young's modulus 18% low and 21% (29 cases); index 1% high and 3% (34 cases); dielectric constant κ 3% low and 37% (76 cases); Tauc gap 13% low and 23% (31 cases, and 1 with no value). Over amorphous materials of all sorts, they were 1% high and 2% for 50 bond lengths, and 1% high and 13% for 53 coordination numbers. No formation energy or thermal conductivity was compared.", "properties": {"density": {"bar": "met", "least_change_taken_as_resolved": "12%"}, "Young's modulus": {"bar": "missed, with an error in a change of 21% (23% among films), against a bar of 11% and 64% for predicting no change", "least_change_taken_as_resolved": "26%"}, "refractive index": {"bar": "missed, with an error in a change of 4.1% among films, against a bar of 3.5% and 19% for predicting no change", "least_change_taken_as_resolved": "7%"}, "dielectric constant κ": {"bar": "missed, with an error in a change of 37% (45% among films), against a bar of 15% and 90% for predicting no change", "least_change_taken_as_resolved": "45%"}, "Tauc gap": {"bar": "missed, with an error in a change of 23%, against a bar of 9% and 39% for predicting no change", "least_change_taken_as_resolved": "26%"}, "mean bond length": {"bar": "missed, with an error in a change of 2.7% among films, against a bar of 2% and 22% for predicting no change", "least_change_taken_as_resolved": "4%"}, "mean coordination number": {"bar": "missed, with an error in a change of 13% (15% among films), against a bar of 10% and 69% for predicting no change", "least_change_taken_as_resolved": "17%"}}}, "atoms_in_the_cell": {"Al": 11, "Ge": 10, "La": 5, "O": 62, "Si": 9}, "density_g_per_cm3": 3.78, "youngs_modulus_gpa": 84.929, "mean_coordination": 4.771, "mean_bond_length_angstrom": 1.923, "formation_energy_ev_per_atom": -2.745, "bulk_modulus_gpa": 57.496, "shear_modulus_gpa": 33.868, "failures": [], "structure_from_the_learned_potential": {"cubic_cell_side_angstrom": 11.193, "positions_angstrom": {"Al": [[0.642, 6.928, 8.494], [5.487, 1.715, 1.022], [2.381, 7.018, 2.289], [5.848, 0.739, 4.238], [7.717, 5.731, 1.391], [10.694, 0.875, 2.445], [2.728, 6.81, 10.284], [4.979, 4.073, 8.238], [6.277, 10.366, 10.57], [8.585, 7.143, 6.16], [3.213, 0.476, 6.289]], "Ge": [[0.385, 4.776, 3.507], [1.074, 8.719, 11.115], [0.906, 9.293, 6.553], [9.482, 4.5, 7.272], [10.939, 1.896, 7.929], [5.09, 7.614, 0.689], [2.288, 4.089, 9.94], [7.176, 2.368, 6.373], [2.887, 1.726, 8.908], [11.117, 3.008, 0.572]], "La": [[7.663, 2.241, 9.594], [7.681, 10.471, 2.129], [9.47, 10.066, 9.417], [4.155, 9.069, 4.563], [8.995, 10.609, 5.685]], "O": [[8.145, 7.075, 2.409], [8.549, 3.471, 6.249], [10.697, 9.34, 11.172], [9.735, 1.25, 8.999], [3.847, 0.732, 7.933], [5.635, 7.962, 7.371], [7.036, 10.573, 4.352], [2.366, 9.734, 0.552], [2.157, 1.756, 5.774], [10.779, 1.505, 6.213], [1.027, 7.621, 6.946], [7.118, 2.324, 0.621], [0.12, 9.504, 4.95], [3.237, 3.504, 8.407], [7.833, 0.892, 7.055], [1.588, 8.142, 9.528], [10.146, 5.769, 3.732], [10.847, 10.065, 7.493], [4.785, 7.032, 5.105], [4.566, 0.134, 5.259], [6.733, 9.705, 9.021], [7.135, 6.224, 6.158], [9.384, 3.109, 0.175], [8.631, 5.907, 11.152], [4.115, 7.441, 2.112], [5.896, 5.873, 0.781], [11.188, 3.825, 2.108], [9.805, 10.553, 3.219], [7.936, 10.942, 10.962], [9.861, 6.061, 6.679], [2.798, 2.4, 10.53], [4.856, 5.46, 7.295], [6.163, 2.894, 7.725], [4.273, 7.591, 10.37], [1.229, 1.267, 8.575], [3.425, 5.135, 10.978], [1.81, 5.693, 3.186], [7.587, 7.216, 9.178], [10.24, 6.891, 9.236], [4.795, 3.338, 1.152], [1.707, 7.132, 0.617], [0.824, 10.536, 2.446], [6.123, 9.027, 0.647], [7.978, 4.216, 2.179], [0.567, 3.784, 4.944], [6.433, 2.256, 4.852], [8.998, 7.984, 4.696], [10.604, 8.128, 2.671], [3.644, 10.561, 2.785], [8.999, 1.597, 2.337], [5.611, 4.148, 9.914], [2.471, 10.014, 6.222], [0.179, 1.34, 0.873], [2.013, 8.574, 3.069], [0.643, 3.997, 10.537], [1.882, 5.726, 9.122], [5.889, 0.843, 2.476], [8.589, 4.747, 8.814], [5.354, 0.625, 10.82], [8.244, 8.643, 7.171], [0.351, 1.464, 3.792], [10.924, 3.663, 7.856]], "Si": [[9.447, 7.171, 3.359], [0.733, 2.155, 5.149], [8.811, 6.196, 9.613], [6.956, 8.356, 8.187], [11.1, 9.503, 3.357], [8.391, 2.841, 1.49], [4.972, 4.549, 0.151], [2.353, 9.962, 2.162], [5.577, 6.579, 6.411]]}}, "structure_relaxed_by_dft": {"cubic_cell_side_angstrom": 10.917, "positions_angstrom": {"Al": [[0.33, 6.786, 8.064], [5.162, 1.758, 0.959], [2.101, 6.889, 2.209], [5.849, 0.645, 4.049], [7.286, 5.67, 1.476], [10.414, 0.943, 2.405], [2.434, 6.593, 9.856], [4.896, 3.91, 7.892], [5.738, 10.196, 10.086], [8.706, 6.792, 6.114], [3.325, 0.537, 6.292]], "Ge": [[0.225, 4.747, 3.698], [0.886, 8.584, 10.761], [0.995, 9.277, 6.391], [9.84, 4.127, 7.395], [0.129, 1.142, 7.906], [4.727, 7.501, 0.548], [1.834, 3.873, 9.286], [7.38, 2.163, 6.329], [3.235, 1.452, 9.031], [10.781, 3.222, 0.691]], "La": [[7.677, 2.261, 9.367], [7.538, 10.128, 1.838], [8.991, 9.722, 9.112], [4.389, 8.793, 4.464], [8.716, 10.309, 5.398]], "O": [[7.781, 7.028, 2.48], [8.758, 3.272, 6.359], [10.255, 9.276, 0.063], [9.785, 1.088, 9.097], [4.249, 0.716, 7.821], [5.549, 7.661, 6.783], [6.701, 9.956, 4.014], [2.247, 9.578, 0.433], [2.246, 1.733, 5.603], [10.633, 1.404, 6.205], [0.775, 7.603, 6.593], [6.779, 2.347, 0.528], [0.151, 9.552, 4.839], [3.257, 3.239, 8.179], [7.86, 0.694, 7.21], [1.328, 7.986, 9.161], [9.685, 5.71, 4.059], [10.704, 10.105, 7.423], [5.106, 6.661, 4.499], [4.626, 0.26, 5.17], [6.301, 9.276, 8.712], [7.269, 5.855, 5.991], [9.036, 3.199, 0.267], [8.282, 5.906, 0.099], [3.799, 7.357, 2.009], [5.565, 5.811, 0.699], [10.56, 4.009, 2.247], [9.587, 10.266, 3.043], [7.364, 10.851, 10.446], [10.061, 5.792, 6.862], [2.282, 2.349, 10.221], [4.803, 5.159, 6.75], [6.202, 2.832, 7.409], [3.935, 7.516, 9.941], [1.78, 0.667, 8.217], [3.199, 5.043, 10.424], [1.622, 5.682, 3.306], [7.121, 6.725, 8.854], [9.764, 7.023, 9.087], [4.43, 3.328, 1.051], [1.467, 6.991, 0.536], [0.873, 10.527, 2.393], [5.748, 8.931, 0.515], [7.499, 4.143, 2.264], [0.524, 3.801, 5.16], [7.127, 1.67, 4.71], [8.808, 7.919, 4.758], [10.318, 7.884, 2.649], [3.689, 10.241, 2.673], [8.656, 1.523, 2.233], [5.498, 4.059, 9.576], [2.629, 9.783, 6.115], [0.206, 1.568, 0.93], [1.731, 8.5, 2.948], [0.574, 4.322, 10.498], [1.603, 5.587, 8.576], [5.757, 0.895, 2.336], [8.748, 4.535, 8.788], [4.656, 0.723, 10.433], [8.145, 8.295, 7.13], [0.203, 1.687, 3.763], [0.332, 3.195, 8.037]], "Si": [[9.109, 7.083, 3.394], [0.771, 2.149, 5.153], [8.508, 6.045, 9.464], [6.684, 7.966, 7.882], [0.083, 9.277, 3.228], [8.004, 2.824, 1.511], [4.666, 4.492, 10.906], [2.331, 9.848, 2.036], [5.682, 6.198, 5.913]]}}, "run_times": ["melt and quench on the learned potential PET-MAD-S 1.6 (with VASP's single points, to correct its pressure), 6 runs (97 to 102 atoms): 11,774 to 17,745 s each on 4 vCPUs (AMD EPYC).", "r²SCAN+rVV10 relaxation in VASP, 6 runs (97 to 102 atoms): 409 to 2,652 s each on 16 vCPUs (AMD EPYC, Intel Xeon).", "r²SCAN response to a field in VASP, 4 runs (97 to 102 atoms): 1,169 to 3,343 s each on 16 vCPUs (AMD EPYC, Intel Xeon).", "r²SCAN+rVV10 force constants in VASP, 4 runs (97 to 102 atoms): 1,196 to 1,585 s each on 16 vCPUs (AMD EPYC, Intel Xeon).", "r²SCAN+rVV10 elastic constants in VASP, 6 runs (97 to 102 atoms): 1,831 to 3,037 s each on 16 vCPUs (AMD EPYC, Intel Xeon).", "HSE06 levels in VASP, 4 runs (97 to 102 atoms): 241 to 346 s each on 16 vCPUs (AMD EPYC, Intel Xeon).", "r²SCAN optical spectrum in VASP, 4 runs (97 to 102 atoms): 673 to 1,099 s each on 16 vCPUs (AMD EPYC)."]}